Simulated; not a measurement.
{"step": "SiF2* → SiF* + F*", "face": "Ir(111)", "about": "Part of a network of reactions for the thermal atomic layer deposition of Ir on itself. The slab was cut from the crystal at rev-vdW-DF2's lattice (a = 3.859 Å), and is 11.1 Å thick, with its lowest 67% of atoms held. In rev-vdW-DF2's tests of this slab with Cl, CO and an adatom, a finer k-mesh than the energies' moved an energy of adsorption by up to 0.02 eV (1.0%), a wider cell (where the site was the same) by 0.05 eV (2.3%), and more held layers by 0.06 eV (2.9%), where the percentages are of those energies' mean size.", "method": "Plane-wave PAW DFT in our DFT code. rev-vdW-DF2 made the structures and vibrations, from starts that learned potentials proposed, and r²SCAN+rVV10, optB88-vdW and RPBE are single points on those structures. optB88-vdW is close kin to rev-vdW-DF2, so their agreement shows little, and RPBE has no dispersion, so it binds large fragments too weakly. A star marks what is adsorbed. Each fragment is alone in its cell on a clean face, where a film that grows is crowded and rough. Energies are electronic, with no zero-point energy unless they say so. The slab is Ir96, with its lowest 64 atoms held, in a cell of 1.03 nm² by 27.5 Å, with a dipole correction. Its k-mesh is 2×2 shifted for structures and 3×3 shifted for energies, which are extrapolated from a Gaussian smearing of 0.2 eV. Each energy had a search for lower electronic states. rev-vdW-DF2's also tested for a magnet, and the other methods have spin only where it found one. Wavenumbers are with the slab held still, so by the reduced mass the stretch of a bond to one of its atoms is too low, by up to about half where that atom is much the lighter. Reactants and products are each at their lowest found, and apart, from runs that aren't among those timed here. Free molecules and solids were relaxed in rev-vdW-DF2 too, in cells and meshes of their own, and each method has one cutoff for them and the slab. Atoms count as bonded within 1.22 times the sum of their covalent radii plus 0.1 Å, and hollows of different stacking aren't told apart.", "search": "The learned potential PET-MAD began 18 scans and 40 guesses with the bonds half made, and refined the lowest, which it also tried at 24 other places. Another learned potential climbed from 32 copies of the lowest tops. DFT tried 2 of the lowest paths, and a lower one may exist. Moves between sites and conformers are taken to be faster than the step. One calculator jumped between all these structures, which is the likely cause of any warning on its trajectory's energy.", "known_errors": ["Against 15 barriers of small molecules on Ru, Rh, Ir and NiAl, derived from measurements (three are those of functionals that match molecular beams, one of them RPBE), the mean absolute error was 0.41 eV (46% of the mean size) in rev-vdW-DF2, 0.50 (55%) in r²SCAN+rVV10, 0.35 (39%) in optB88-vdW and 0.16 (18%) in RPBE. On average rev-vdW-DF2 put the 7 from the gas 0.56 eV (77%) too low, the 5 splittings on the surface 0.29 eV (31%) too low and the 3 recombinations 0.28 eV (22%) too high. In rev-vdW-DF2, 29 differences between them of over 0.2 eV (0.87 on average) were 58% off, and 86% had the right sign. So rev-vdW-DF2 missed our pass mark (0.2 eV and 25%, with differences under 50% off and 85% right in sign). RPBE met it. Trends between faces are barely tested. No measured case had a halogen, a precursor or a large ligand, or was on Mo or a silicide.", "A random 162 steps were searched again on PET-MAD alone, about three times as hard and from another seed. In rev-vdW-DF2 its top was over 0.1 eV lower (about 14% of a typical barrier) in 24, and that much higher in 11. Only 10 of the lower ones were converged saddles that lead to the products, and those were at most 0.5 eV lower.", "As a test of the program alone, VASP made r²SCAN+rVV10 single points on the same structures for 1099 steps of smaller fragments without spin. Its barriers differed from our DFT code's by a mean 0.004 eV (0.6% of their mean size), and by at most 0.03."], "outcome": "The top is a saddle that was converged on DFT's forces, with a negative curvature along its mode. DFT relaxations from its two sides gave the structures before and after it. Those could stop at 0.05 eV/Å, so either may be a shelf and no true minimum.", "top_above_the_reactants_eV": {"rev-vdW-DF2": 1.28, "r²SCAN+rVV10": 1.32, "optB88-vdW": 1.33, "RPBE": 1.39, "range": "0.11 eV, 8% of their mean size (0.05 eV without RPBE)"}, "top_above_the_free_molecule_eV": {"rev-vdW-DF2": -1.88, "r²SCAN+rVV10": -2.48, "optB88-vdW": -1.79, "RPBE": -1.25, "range": "1.23 eV, 66% of their mean size (0.69 eV without RPBE)", "signs": "agree"}, "reaction_energy_eV": {"rev-vdW-DF2": 1.19, "r²SCAN+rVV10": 1.17, "optB88-vdW": 1.25, "RPBE": 1.25, "range": "0.08 eV, 7% of their mean size (0.08 eV without RPBE)", "signs": "agree"}, "rates": {"about": "By transition-state theory, at kT/h over the highest in free energy of the top and the two sides, with no tunnelling, diffusion or count of equivalent paths. Where two fragments meet, a constant is per site, and is to be multiplied by both coverages. The adsorbate's atoms vibrate harmonically on a rigid slab, with imaginary modes and those under 50 cm⁻¹ raised to that, which understates the entropy of what is loosely bound.", "°C": [200, 300, 400], "forward": {"rev-vdW-DF2_zero_point_change_to_the_top_eV": -0.03, "rev-vdW-DF2_prefactor_over_the_top_at_300_°C_per_s": "2.9e+12", "log10_rate_constant_per_s": {"rev-vdW-DF2": [-0.9, 1.5, 3.1], "r²SCAN+rVV10": [-1.2, 1.2, 2.9], "optB88-vdW": [-1.3, 1.1, 2.8], "RPBE": [-2.0, 0.5, 2.3], "range": [1.1, 1.0, 0.8], "range_without_RPBE": [0.4, 0.4, 0.3]}}, "backward": {"rev-vdW-DF2_zero_point_change_to_the_top_eV": -0.01, "rev-vdW-DF2_prefactor_over_the_top_at_300_°C_per_s": "3.3e+12", "log10_rate_constant_per_s": {"rev-vdW-DF2": [11.6, 11.8, 11.9], "r²SCAN+rVV10": [11.1, 11.3, 11.5], "optB88-vdW": [11.8, 11.9, 12.0], "RPBE": [11.2, 11.4, 11.6], "range": [0.7, 0.6, 0.5], "range_without_RPBE": [0.7, 0.6, 0.5]}}, "from_the_gas": {"about": "Of an ideal gas that is trapped at every collision, and then either leaves or takes this step, on 15 sites a nm².", "collisions_per_site_and_s_at_10_Pa": [9900.0, 9000.0, 8300.0], "log10_chance_per_collision": {"rev-vdW-DF2": [0.0, 0.0, 0.0], "r²SCAN+rVV10": [0.0, 0.0, 0.0], "optB88-vdW": [0.0, 0.0, 0.0], "RPBE": [0.0, 0.0, 0.0], "range": [0.0, 0.0, 0.0], "range_without_RPBE": [0.0, 0.0, 0.0]}}}, "in_rev-vdW-DF2": {"apart": {"SiF2*": "Si to 2 Ir", "F*": "F to 1 Ir", "SiF*": "Si to 3 Ir"}, "along_the_path": {"before": {"eV_against_the_top_on_the_structures_mesh": -1.28, "parting_Si2–F3_Å": 1.6, "bonded": "Si to 2 Ir"}, "top": {"eV_against_the_top_on_the_structures_mesh": 0.0, "parting_Si2–F3_Å": 2.47, "bonded": "Si to 3 Ir; F to 1 Ir"}, "after": {"eV_against_the_top_on_the_structures_mesh": -0.09, "parting_Si2–F3_Å": 3.18, "bonded": "Si to 3 Ir; F to 1 Ir"}}, "at_the_top": {"bonds_to_the_slab_Å": {"Si2–Ir(s)": [2.3, 2.3, 2.51], "F3–Ir(s)": [2.04]}, "own_bonds_Å": {"F1–Si2": 1.59}, "bader_charge_e": 0.52, "bader_charges_e": {"F1": -0.83, "Si2": 1.98, "F3": -0.62}, "work_function_eV": {"clean": 5.75, "with_it": 6.08}, "d_band_centre_of_the_bonded_atoms_when_clean_eV": -2.13, "largest_move_of_a_slab_atom_Å": 0.11, "wavenumbers_cm-1": "180i 103 108 134 172 290 303 418 922", "structure_Å": "F1 0.00 0.00 3.31; Si2 0.00 -0.18 1.73; F3 -0.01 -2.62 2.07; Ir(s) -1.48 -0.67 0.03; Ir(s) 1.46 -0.68 0.03; Ir(s) -0.01 1.72 0.09; Ir(s) -0.01 -3.03 0.07"}}, "notes": ["No barrier was sought between the gas and its adsorbed state."], "run_times": ["a search for a fragment's poses with the learned potential PET-MAD (99 atoms): 455 s on 16 vCPUs (AMD EPYC).", "a search for a step's saddles with the learned potential PET-MAD (99 atoms): 860 s on 16 vCPUs (AMD EPYC).", "rev-vdW-DF2 search for a saddle and its ends in our DFT code, with the learned potential PET-MAD choosing the steps (99 atoms): 789 s on 16 vCPUs (AMD EPYC).", "rev-vdW-DF2 relaxation of a slab in our DFT code (96 atoms): 58 s on 16 vCPUs (AMD EPYC).", "rev-vdW-DF2 single point on a slab in our DFT code, with a search for lower electronic states, 3 runs (96 to 99 atoms): 30 to 712 s each on 16 vCPUs (AMD EPYC).", "r²SCAN+rVV10 single point on a slab in our DFT code, with a search for lower electronic states, 2 runs (96 to 99 atoms): 206 to 345 s each on 16 vCPUs (AMD EPYC).", "optB88-vdW single point on a slab in our DFT code, with a search for lower electronic states, 2 runs (96 to 99 atoms): 52 to 100 s each on 16 vCPUs (AMD EPYC).", "RPBE single point on a slab in our DFT code, with a search for lower electronic states, 2 runs (96 to 99 atoms): 39 to 80 s each on 16 vCPUs (AMD EPYC).", "searches for saddles and their ends with a learned potential, and not DFT (99 atoms): 10 s on one shared H100.", "rev-vdW-DF2 force constants of an adsorbate by finite differences in our DFT code (99 atoms): 638 s on 16 vCPUs (AMD EPYC)."]}